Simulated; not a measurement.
{"formula": "LaRhSbO6", "space_group": "P312", "property": "Mössbauer parameters", "of": {"nucleus": "121Sb"}, "method": {"name": "r²SCAN", "program": "dft", "known_error": "In our tests its isomer shifts missed 16 measured ones by 0.5 mm/s on average, and its quadrupole couplings missed 83 measured ones of various elements, three of them Sb's, by 10% in the median."}, "notes": ["The parameters are for atoms at rest. Velocities are for the γ ray of 37.13 keV. The coupling is eQVzz, for the ground level's tabulated quadrupole moment Q of −543 mb (Stone, IAEA, INDC(NDS)-0833, 2021).", "The hyperfine field rests on the calculated magnetic order, leaves out its orbital and dipolar parts, and isn't given as a value. At Sb in Pd₂MnSb it was 15% too large (Phys. Rev. C 13, OSTI 7362589).", "The isomer shift is against InSb, from the density at the nucleus by a straight line that is fitted to the measured shifts of 16 sites. In our tests that line put InSb itself at +0.47 mm/s, and not at zero. How well it ranks similar crystals hasn't been tested.", "Spin–orbit coupling is left out, which can move the gradients at and beside Sb. In our tests it moved some heavy elements' by next to nothing, and Bi's in Bi₂Se₃ by over half.", "The gradients are those of the magnetic state, whose order, uneven filling of the orbitals or slight distortion can give a site a gradient or an asymmetry that the structure's symmetry forbids.", "The remaining notes are on the crystal's structure and ground state.", "The magnetic orders were compared without spin–orbit coupling, which is strong on Rh, and can change which is lowest.", "r²SCAN can choose the wrong magnetic order, or give one to a crystal that really has none."], "caution": "The crystal's structure or ground state is in some doubt; see the notes after the results.", "structure": {"cell": {"a": 5.247, "c": 5.215}, "sites": [["La", "1a", 0, 0, 0], ["Rh", "1d", "1/3", "2/3", 0.5], ["Sb", "1f", "2/3", "1/3", 0.5], ["O", "6l", -0.0002, 0.3676, 0.2896]], "relaxed_in": "r²SCAN", "starting_structure": "a calculated one, made by putting other elements into a structure from the Materials Project or the Crystallography Open Database and relaxing it with the learned potential PET-OMat"}, "values": {"sites": {"Sb": {"isomer_shift_mm_per_s": 7.01, "quadrupole_coupling_mm_per_s": -3.21, "Vzz_1e21_V_per_m2": 7.32, "asymmetry": 0.16, "Vzz_axis": "at 73° to its shortest bond (to O)", "contact_hyperfine_field_T": null}}}, "ground_state": {"method": "r²SCAN", "program": "dft", "energy_above_hull_meV_per_atom": 41, "magnetic_order": "ferromagnetic", "kind_of_order_is_decided_in_this_method": false}, "notes_on_the_results": {"notes": ["At Sb the calculation gives a contact hyperfine field of −3.2 T, counted as positive along the crystal's net spin moment.", "By Löwdin's projections, Sb's valence shell holds 1.03 s and 1.77 p electrons, of which the p orbital along the axis of Vzz holds 0.58 electrons, and the two across it 0.59 each on average. These counts move charge from anions to cations, so they compare only between sites with like neighbours, and to about 0.03 electron. In our tests an imbalance of under 0.2 electron followed the gradient poorly. In a few test crystals an s electron was worth about −19 mm/s of shift, and a p electron +1.", "The remaining notes are on the crystal's structure and ground state.", "The magnetic order is undecided, since the lowest states are too close to rank with confidence.", "A distortion to a lower symmetry strains the crystal by up to 1.2% and shifts atoms by up to 0.05 Å, which is averaged out in the structure that is given.", "Without a U, the gap in r²SCAN of a compound with moments on an open d shell can be several times too narrow."]}, "run_times": {"this_property": ["r²SCAN single point with electric field gradients (9 atoms, 300 k-points, spin-polarised): 24 s on 16 vCPUs (AMD EPYC).", "r²SCAN single point (9 atoms, 300 k-points, spin-polarised): 34 s on 16 vCPUs (AMD EPYC).", "Together these used 15 vCPU-minutes."]}}